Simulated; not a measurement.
{"formula": "BiMnO(PO4)", "space_group": "P-1", "property": "relaxed structure and formation energy", "method": {"name": "r²SCAN+U (U = 1.7 eV on Mn)", "program": "dft", "known_error": "On oxides and halides with a U in our tests, it missed measured formation enthalpies by 0.03 eV per atom and volumes by 1% on average. Its competing phases and elements may have used any of our builds. Put on one zero, their energies agreed within 0.13 meV per atom in nine of ten, but about one magnetic run in fifty ended in another state."}, "notes": ["The values with spin–orbit coupling rest on a further run, with no atom moved and the spins started along c. All the others leave it out. In our tests on four compounds of Pb, formation energies lay 0.12 eV per atom below measured enthalpies on average without the coupling, and 0.03 below with it.", "The hull is built from a list of measured and predicted phases of these elements, in the same method. Most of those were relaxed by a learned potential and then loosely by DFT, which in a few left the potential's cell as it was.", "The energies of the metals with a U, and of O₂, F₂ and Cl₂, each have a shift that is fitted to measured formation enthalpies.", "A label such as O1 counts that element's sites, in the structure's order.", "Its gap is called direct or indirect in the zone of the magnetic cell, which is twice as large as the crystal's primitive cell and folds its bands.", "In our tests on oxides of divalent Mn or Ni, the gap in r²SCAN with a U was mostly too narrow, by up to 1.8 eV.", "With spin–orbit coupling a gap in r²SCAN+U is usually too narrow, so it needn't be nearer the real one than the gap without.", "r²SCAN+U can choose the wrong magnetic order, or give one to a crystal that really has none."], "values": {"formation_energy_eV_per_atom": -2.182, "energy_above_hull_meV_per_atom": 0, "band_gap_eV": 3.23, "gap_is_direct": false, "least_direct_gap_eV": 3.32, "density_g_per_cm3": 5.91, "volume_Å3_per_atom": 13.16, "magnetic_order": "antiferromagnetic", "kind_of_order_is_decided_in_this_method": true, "net_moment_μB_per_formula_unit": 0.0, "formation_energy_with_spin_orbit_eV_per_atom": -2.125, "band_gap_with_spin_orbit_eV": 2.86, "dimensions_of_bonding": 3, "is_polar": false, "nearest_neighbours_Å": {"P–O": 1.53, "Bi–O": 2.1, "Mn–O": 2.1}, "neighbours": {"Bi": "5 O at 2.10 to 2.43 Å", "Mn": "6 O at 2.10 to 2.32 Å [MnO₆ octahedron, uneven bonds, angles 77 to 109°]", "P": "4 O (1 at 1.53 and 3 at 1.55 Å)", "O1, O2 and O5": "1 P at 1.55 Å, 1 Mn at 2.19 to 2.32 Å and 1 Bi at 2.34 to 2.43 Å", "O3": "2 Bi at 2.10 and 2.25 Å and 2 Mn at 2.14 and 2.30 Å", "O4": "1 P at 1.53 Å and 1 Mn at 2.10 Å (P–O–Mn 130°)"}, "shortest_distances_of_other_pairs_Å": {"Bi–Mn": 3.41, "Bi–Bi": 3.43, "Mn–Mn": 3.48}, "lowest_mixture_of_other_formulas": [{"formula": "BiMn2O2(PO4)", "space_group": "Pnma", "share_of_atoms": 0.625, "formation_energy_eV_per_atom": -2.156, "structure_is_from": "the Materials Project"}, {"formula": "BiPO4", "space_group": "P2_1/c", "share_of_atoms": 0.375, "formation_energy_eV_per_atom": -2.187, "structure_is_from": "the Materials Project"}], "energy_above_that_mixture_meV_per_atom": -14}, "measured": ["Measured on MnBiPO5 (P21/c): volume 13.35 Å³/atom (diffraction)."], "structure": {"cell": {"a": 5.322, "b": 6.748, "c": 6.792, "alpha": 110.26, "beta": 107.37, "gamma": 97.79}, "sites": [["Bi", "2i", 0.105, 0.2695, 0.047], ["Mn", "2i", 0.3298, 0.8718, 0.7085], ["P", "2i", 0.3349, 0.3247, 0.6212], ["O", "2i", 0.1063, 0.2815, 0.395], ["O", "2i", 0.2207, 0.176, 0.7219], ["O", "2i", 0.2626, 0.9998, 0.0451], ["O", "2i", 0.4057, 0.7285, 0.4106], ["O", "2i", 0.4048, 0.5695, 0.7833]], "relaxed_in": "r²SCAN+U (U = 1.7 eV on Mn)", "before_relaxation": {"source": "a calculated one from the Open Quantum Materials Database", "space_group": "P-1", "cell": {"a": 5.264, "b": 6.71, "c": 6.744, "alpha": 109.36, "beta": 109.92, "gamma": 95.94}, "sites": [["Bi", "2i", 0.0849, 0.2649, 0.0259], ["Mn", "2i", 0.318, 0.862, 0.7036], ["P", "2i", 0.3481, 0.3252, 0.6236], ["O", "2i", 0.116, 0.2877, 0.3883], ["O", "2i", 0.2228, 0.173, 0.7158], ["O", "2i", 0.2683, 0.9995, 0.0459], ["O", "2i", 0.3823, 0.7316, 0.3953], ["O", "2i", 0.414, 0.5681, 0.7871]]}}, "notes_on_the_results": {"notes": ["DFT reaches this structure both by itself and after a learned potential has taken the relaxation's first steps. No distortion of lower symmetry was looked for, except any that an order of spins or orbitals brings, so the crystal may be unstable against one.", "Through its 5 O, Bi shares edges with 1 Bi and 3 Mn, and corners with 1 Mn and 3 P. Through its 6 O, Mn shares edges with 3 Bi and 1 Mn, and corners with 1 Bi and 4 P. Through its 4 O, P shares corners with 3 Bi and 4 Mn.", "The formation energy is relative to rhombohedral Bi, Mn's fitted energy, black P (measured enthalpies usually start from red P or else from white P, which lies higher) and O₂'s fitted energy.", "Another structure of this formula, a measured one (COD 1532381) in space group P2_1/c, lies 4 meV per atom above the crystal, which counts as a tie, and its volume is about 2% larger.", "Occupations of the d shells' natural orbitals, out of 1 for each spin, with U = 1.7 eV on Mn: Mn, majority 1.00 × 3, 0.99 × 2 and minority 0.08, 0.07, 0.03, 0.02 × 2."]}, "run_times": {"relaxation_and_ground_state": ["The learned potential PET-OMat, first guess at the structure, which DFT may not use (16 atoms): 11 s on 4 vCPUs (AMD EPYC).", "r²SCAN+U single point, 24 runs (spin-polarised): from 7 s (16 atoms, 48 k-points, light settings) to 27 s (32 atoms, 105 k-points) on 16 vCPUs (AMD EPYC), summing to 4.6 min.", "r²SCAN+U relaxation, 2 runs (16 atoms, spin-polarised, 7 steps): 12 s (36 k-points) and 22 s (48 k-points) on 16 vCPUs (AMD EPYC).", "r²SCAN+U single point with band energies, 3 runs (32 atoms, spin-polarised): from 12 s (18 k-points, bands at 15 k-points) to 60 s (105 k-points, bands at 109 k-points) on 16 vCPUs (AMD EPYC), summing to 2.1 min.", "r²SCAN+U+SOC single point with band energies, 2 runs (32 atoms, 18 k-points): 44 s (bands at 15 k-points) and 50 s (with a search for the band edges over many further k-points) on 16 vCPUs (AMD EPYC).", "Together these used 2.4 vCPU-hours."]}}